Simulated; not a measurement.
{"formula": "Cs2SnCl6", "space_group": "Fm-3m", "property": "infrared spectrum", "method": {"name": "r²SCAN+rVV10, from the harmonic vibrations at Γ and the Born charges, with the response to a field in r²SCAN", "program": "dft", "known_error": "In our tests of r²SCAN on 200 measured infrared and Raman lines of 41 crystals, half of the frequencies were within 1.6% and nine in ten within 7%, soft ones worst, but no intensity was compared with a measurement."}, "notes": ["By symmetry, the optical modes are A1g + Eg + 2T2g, seen in Raman spectra alone; 3T1u, seen in infrared spectra alone; and T1g + T2u, seen in neither.", "Only a few kinds of bond are examined in naming a mode's motion, so it may also stretch others.", "The lines are at their harmonic, transverse frequencies. Stability away from Γ wasn't calculated. Intensities are areas, averaged over directions and for a mole of the formula as it's written. A relative one has the largest as 100, and is null where symmetry forbids the line. Only the main shares of the kinetic energy are given.", "The values leave out spin–orbit coupling.", "The remaining notes are on the crystal's structure and ground state.", "The gap of a halide in r²SCAN+rVV10 is typically 25 to 35% too narrow, by our tests."], "structure": {"cell": {"a": 10.284}, "sites": [["Cs", "8c", 0.25, 0.25, 0.25], ["Sn", "4a", 0, 0, 0], ["Cl", "24e", 0.2384, 0, 0]], "relaxed_in": "r²SCAN+rVV10", "starting_structure": "a measured one from the Crystallography Open Database"}, "values": {"infrared_active_lines": 3, "strongest_line_cm-1": 301, "its_intensity_km_per_mol": 543, "total_intensity_km_per_mol": 921, "highest_polar_longitudinal_frequency_cm-1": 322, "lines": [{"frequency_cm-1": 55, "symmetry": "T2g", "relative_intensity": null, "raman_active": true, "kinetic_energy": "Cs 98%"}, {"frequency_cm-1": 69, "symmetry": "T1g", "relative_intensity": null, "raman_active": false, "kinetic_energy": "Cl 100%", "motion": "turns SnCl₆ groups"}, {"frequency_cm-1": 71, "symmetry": "T1u", "relative_intensity": 17, "raman_active": false, "kinetic_energy": "Cs 54%, Cl 23%, Sn 22%"}, {"frequency_cm-1": 122, "symmetry": "T2u", "relative_intensity": null, "raman_active": false, "kinetic_energy": "Cl 100%", "motion": "bends SnCl₆ groups"}, {"frequency_cm-1": 166, "symmetry": "T1u", "relative_intensity": 52, "raman_active": false, "kinetic_energy": "Cl 71%, Sn 28%", "motion": "bends SnCl₆ groups"}, {"frequency_cm-1": 168, "symmetry": "T2g", "relative_intensity": null, "raman_active": true, "kinetic_energy": "Cl 98%", "motion": "bends SnCl₆ groups"}, {"frequency_cm-1": 233, "symmetry": "Eg", "relative_intensity": null, "raman_active": true, "kinetic_energy": "Cl 100%", "motion": "stretches Sn–Cl antisymmetrically"}, {"frequency_cm-1": 301, "symmetry": "T1u", "relative_intensity": 100, "raman_active": false, "kinetic_energy": "Cl 70%, Sn 30%", "motion": "stretches Sn–Cl antisymmetrically"}, {"frequency_cm-1": 302, "symmetry": "A1g", "relative_intensity": null, "raman_active": true, "kinetic_energy": "Cl 100%", "motion": "stretches Sn–Cl symmetrically"}]}, "ground_state": {"method": "r²SCAN+rVV10", "program": "dft", "energy_above_hull_meV_per_atom": 0, "magnetic_order": "none"}, "notes_on_the_results": {"notes": ["The Born charges, as means over directions and each element's atoms, are 1.32 for Cs, 3.44 for Sn and −1.01 for Cl. A line's dipole needn't follow from the mean Born charges, since their principal values run from −1.44 to −0.80 for Cl. A flat surface's strongest phonon polariton, at which the permittivity is −1, lies at 316 cm⁻¹."]}, "run_times": {"this_property": ["r²SCAN+rVV10 finite-difference Γ-point phonons with their ground state (9 atoms, 4×4×4 k-mesh): 17 s on 16 vCPUs (AMD EPYC).", "r²SCAN DFPT permittivity and Born charges with their ground state (9 atoms, 4×4×4 k-mesh, further k-points of its own for the field's response): 20 s on 4 vCPUs (AMD EPYC).", "Together these used 5.9 vCPU-minutes."]}}